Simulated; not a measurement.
{"series": "A free film of polar orthorhombic (Pca2₁) Hf0.5Zr0.5O2 with (010) faces, 6 layers of cations thick, at its crystal's own lattice, with n × (O replaced by NH) on each face of the cell", "what_changes": "the number n", "about": "These values are gathered from the members' own records, and the series may have further members that aren't given here. A pair of members is compared in the methods that have both. The methods disagree on it if two put it in opposite orders, each by more than any stated margin, and it's otherwise too close to tell if one is within that margin. Signs are counted likewise. A percentage is null where the mean size is within the margin. Agreement between methods doesn't show that they're right.", "quantities": [{"quantity": "the mean surface energy of its two faces, against free NH3 and H2O at 0 K, in J/m²", "methods_and_checks": ["Single points, in VASP unless another code is named, on r²SCAN+rVV10 structures that the learned potential PET-MAD searched, at 0 K with static nuclei. One-shot HSE06 is HSE06's energy and levels on r²SCAN+rVV10's orbitals, without self-consistency. It hasn't been checked against measurements. A search with twice the effort, from another seed, found a lower form, by over 0.02 J/m², in 3 of 34 films with an ending or moved ions that keep their phase. The largest gain was 0.09 J/m², or 8% of their mean surface energy. The records give the forms so found, but a film with no such start may have missed as much."], "members": [{"member": "n = 1", "note": "A film that we count as having left this phase is 0.47 J/m² lower in r²SCAN+rVV10. Any faces with which it leaves its phase are passed over, so its faces needn't be those that it has at other thicknesses. The bare film that its change counts from is only metastable, 0.40 J/m² over one that has left the phase, in r²SCAN+rVV10.", "r²SCAN+rVV10": 2.919, "r²SCAN": 2.666, "PBEsol": 2.551, "LDA": 2.852, "one-shot HSE06": 2.496, "HSE06": 2.493}, {"member": "n = 2", "note": "The bare film that its change counts from is only metastable, 0.40 J/m² over one that has left the phase, in r²SCAN+rVV10.", "r²SCAN+rVV10": 3.294, "r²SCAN": 3.09, "PBEsol": 2.747, "LDA": 2.935, "one-shot HSE06": 2.826, "HSE06": 2.821}], "agreement": {"margin": 0.02, "all methods": {"on_each_member's_sign": {"agree": 2, "disagree": 0}, "on_each_pair's_order": {"agree": 1, "disagree": 0}}, "r²SCAN against r²SCAN+rVV10": {"on_each_member's_sign": {"agree": 2, "disagree": 0}, "on_each_pair's_order": {"agree": 1, "disagree": 0}, "mean_difference": -0.229, "mean_absolute_difference_as_percent_of_the_mean_size": 7.4, "mean_absolute_difference_in_changes_between_members_as_percent_of_their_mean_size": 13.1}, "PBEsol against r²SCAN+rVV10": {"on_each_member's_sign": {"agree": 2, "disagree": 0}, "on_each_pair's_order": {"agree": 1, "disagree": 0}, "mean_difference": -0.458, "mean_absolute_difference_as_percent_of_the_mean_size": 14.7, "mean_absolute_difference_in_changes_between_members_as_percent_of_their_mean_size": 47.7}, "LDA against r²SCAN+rVV10": {"on_each_member's_sign": {"agree": 2, "disagree": 0}, "on_each_pair's_order": {"agree": 1, "disagree": 0}, "mean_difference": -0.213, "mean_absolute_difference_as_percent_of_the_mean_size": 6.9, "mean_absolute_difference_in_changes_between_members_as_percent_of_their_mean_size": 77.9}, "one-shot HSE06 against r²SCAN+rVV10": {"on_each_member's_sign": {"agree": 2, "disagree": 0}, "on_each_pair's_order": {"agree": 1, "disagree": 0}, "mean_difference": -0.446, "mean_absolute_difference_as_percent_of_the_mean_size": 14.3, "mean_absolute_difference_in_changes_between_members_as_percent_of_their_mean_size": 12.0}, "HSE06 against r²SCAN+rVV10": {"on_each_member's_sign": {"agree": 2, "disagree": 0}, "on_each_pair's_order": {"agree": 1, "disagree": 0}, "mean_difference": -0.45, "mean_absolute_difference_as_percent_of_the_mean_size": 14.5, "mean_absolute_difference_in_changes_between_members_as_percent_of_their_mean_size": 12.5}}}, {"quantity": "the film's energy over the compound's usual crystal, against free NH3 and H2O at 0 K, in meV per cation", "methods_and_checks": ["Single points, in VASP unless another code is named, on r²SCAN+rVV10 structures that the learned potential PET-MAD searched, at 0 K with static nuclei. One-shot HSE06 is HSE06's energy and levels on r²SCAN+rVV10's orbitals, without self-consistency. It hasn't been checked against measurements. A search with twice the effort, from another seed, found a lower form, by over 0.02 J/m², in 3 of 34 films with an ending or moved ions that keep their phase. The largest gain was 0.09 J/m², or 8% of their mean surface energy. The records give the forms so found, but a film with no such start may have missed as much."], "members": [{"member": "n = 1", "note": "A film that we count as having left this phase is 0.47 J/m² lower in r²SCAN+rVV10. Any faces with which it leaves its phase are passed over, so its faces needn't be those that it has at other thicknesses. The bare film that its change counts from is only metastable, 0.40 J/m² over one that has left the phase, in r²SCAN+rVV10.", "r²SCAN+rVV10": 845.3, "r²SCAN": 791.4, "PBEsol": 760.1, "LDA": 831.3, "one-shot HSE06": 755.8, "HSE06": 755.4}, {"member": "n = 2", "note": "The bare film that its change counts from is only metastable, 0.40 J/m² over one that has left the phase, in r²SCAN+rVV10.", "r²SCAN+rVV10": 949.0, "r²SCAN": 908.4, "PBEsol": 814.4, "LDA": 854.3, "one-shot HSE06": 847.1, "HSE06": 845.9}], "agreement": {"margin": 3.0, "all methods": {"on_each_member's_sign": {"agree": 2, "disagree": 0}, "on_each_pair's_order": {"agree": 1, "disagree": 0}}, "r²SCAN against r²SCAN+rVV10": {"on_each_member's_sign": {"agree": 2, "disagree": 0}, "on_each_pair's_order": {"agree": 1, "disagree": 0}, "mean_difference": -47.2, "mean_absolute_difference_as_percent_of_the_mean_size": 5.3, "mean_absolute_difference_in_changes_between_members_as_percent_of_their_mean_size": 12.8}, "PBEsol against r²SCAN+rVV10": {"on_each_member's_sign": {"agree": 2, "disagree": 0}, "on_each_pair's_order": {"agree": 1, "disagree": 0}, "mean_difference": -110.0, "mean_absolute_difference_as_percent_of_the_mean_size": 12.2, "mean_absolute_difference_in_changes_between_members_as_percent_of_their_mean_size": 47.6}, "LDA against r²SCAN+rVV10": {"on_each_member's_sign": {"agree": 2, "disagree": 0}, "on_each_pair's_order": {"agree": 1, "disagree": 0}, "mean_difference": -54.4, "mean_absolute_difference_as_percent_of_the_mean_size": 6.1, "mean_absolute_difference_in_changes_between_members_as_percent_of_their_mean_size": 77.8}, "one-shot HSE06 against r²SCAN+rVV10": {"on_each_member's_sign": {"agree": 2, "disagree": 0}, "on_each_pair's_order": {"agree": 1, "disagree": 0}, "mean_difference": -95.7, "mean_absolute_difference_as_percent_of_the_mean_size": 10.7, "mean_absolute_difference_in_changes_between_members_as_percent_of_their_mean_size": 12.0}, "HSE06 against r²SCAN+rVV10": {"on_each_member's_sign": {"agree": 2, "disagree": 0}, "on_each_pair's_order": {"agree": 1, "disagree": 0}, "mean_difference": -96.5, "mean_absolute_difference_as_percent_of_the_mean_size": 10.8, "mean_absolute_difference_in_changes_between_members_as_percent_of_their_mean_size": 12.7}}}, {"quantity": "the film's gap, in eV", "methods_and_checks": ["Single points, in VASP unless another code is named, on r²SCAN+rVV10 structures that the learned potential PET-MAD searched, at 0 K with static nuclei. One-shot HSE06 is HSE06's energy and levels on r²SCAN+rVV10's orbitals, without self-consistency. The crystals' ionisation energies in HSE06, one-shot or self-consistent, against 9 from photoemission on oxides and GaN: 7% off on average (our mark is 10%), and 3 are too large in size; the changes between them are 71% off (mark 50%), and 24 of 27 go the right way. This missed our marks. A search with twice the effort, from another seed, found a lower form, by over 0.02 J/m², in 3 of 34 films with an ending or moved ions that keep their phase. The largest gain was 0.09 J/m², or 8% of their mean surface energy. The records give the forms so found, but a film with no such start may have missed as much. With hydrogen on the faces, the levels depend on which of several nearly tied arrangements is lowest. In 33 of our first 94 watered films with several forms, those within 0.1 eV of each other differed by over 0.5 eV in the vacuum's step, and by up to 1.9 eV, or 30% of an ionisation energy. One-shot gaps are wider than self-consistent ones by 10% in TiO2, 32% in CeO2, and within 5% of them in our other compounds that had both."], "members": [{"member": "n = 1", "note": "A film that we count as having left this phase is 0.47 J/m² lower in r²SCAN+rVV10. Any faces with which it leaves its phase are passed over, so its faces needn't be those that it has at other thicknesses. The bare film that its change counts from is only metastable, 0.40 J/m² over one that has left the phase, in r²SCAN+rVV10.", "r²SCAN+rVV10": 3.03, "one-shot HSE06": 4.03, "HSE06": 3.94}, {"member": "n = 2", "note": "The bare film that its change counts from is only metastable, 0.40 J/m² over one that has left the phase, in r²SCAN+rVV10.", "r²SCAN+rVV10": 3.71, "one-shot HSE06": 4.7, "HSE06": 4.63}], "agreement": {"margin": 0.05, "all methods": {"on_each_member's_sign": {"agree": 2, "disagree": 0}, "on_each_pair's_order": {"agree": 1, "disagree": 0}}, "one-shot HSE06 against r²SCAN+rVV10": {"on_each_member's_sign": {"agree": 2, "disagree": 0}, "on_each_pair's_order": {"agree": 1, "disagree": 0}, "mean_difference": 0.995, "mean_absolute_difference_as_percent_of_the_mean_size": 29.5, "mean_absolute_difference_in_changes_between_members_as_percent_of_their_mean_size": 1.5}, "HSE06 against r²SCAN+rVV10": {"on_each_member's_sign": {"agree": 2, "disagree": 0}, "on_each_pair's_order": {"agree": 1, "disagree": 0}, "mean_difference": 0.915, "mean_absolute_difference_as_percent_of_the_mean_size": 27.2, "mean_absolute_difference_in_changes_between_members_as_percent_of_their_mean_size": 1.5}}}, {"quantity": "the crystal's ionisation energy through the film's faces, as their mean, in eV", "methods_and_checks": ["Single points, in VASP unless another code is named, on r²SCAN+rVV10 structures that the learned potential PET-MAD searched, at 0 K with static nuclei. One-shot HSE06 is HSE06's energy and levels on r²SCAN+rVV10's orbitals, without self-consistency. The crystals' ionisation energies in HSE06, one-shot or self-consistent, against 9 from photoemission on oxides and GaN: 7% off on average (our mark is 10%), and 3 are too large in size; the changes between them are 71% off (mark 50%), and 24 of 27 go the right way. This missed our marks. A search with twice the effort, from another seed, found a lower form, by over 0.02 J/m², in 3 of 34 films with an ending or moved ions that keep their phase. The largest gain was 0.09 J/m², or 8% of their mean surface energy. The records give the forms so found, but a film with no such start may have missed as much. With hydrogen on the faces, the levels depend on which of several nearly tied arrangements is lowest. In 33 of our first 94 watered films with several forms, those within 0.1 eV of each other differed by over 0.5 eV in the vacuum's step, and by up to 1.9 eV, or 30% of an ionisation energy. One-shot gaps are wider than self-consistent ones by 10% in TiO2, 32% in CeO2, and within 5% of them in our other compounds that had both."], "members": [{"member": "n = 1", "note": "A film that we count as having left this phase is 0.47 J/m² lower in r²SCAN+rVV10. Any faces with which it leaves its phase are passed over, so its faces needn't be those that it has at other thicknesses. The bare film that its change counts from is only metastable, 0.40 J/m² over one that has left the phase, in r²SCAN+rVV10.", "r²SCAN+rVV10": 6.88, "one-shot HSE06": 7.63, "HSE06": 7.61}, {"member": "n = 2", "note": "The bare film that its change counts from is only metastable, 0.40 J/m² over one that has left the phase, in r²SCAN+rVV10.", "r²SCAN+rVV10": 6.2, "one-shot HSE06": 6.96, "HSE06": 6.88}], "agreement": {"margin": 0.05, "all methods": {"on_each_member's_sign": {"agree": 2, "disagree": 0}, "on_each_pair's_order": {"agree": 1, "disagree": 0}}, "one-shot HSE06 against r²SCAN+rVV10": {"on_each_member's_sign": {"agree": 2, "disagree": 0}, "on_each_pair's_order": {"agree": 1, "disagree": 0}, "mean_difference": 0.755, "mean_absolute_difference_as_percent_of_the_mean_size": 11.5, "mean_absolute_difference_in_changes_between_members_as_percent_of_their_mean_size": 1.5}, "HSE06 against r²SCAN+rVV10": {"on_each_member's_sign": {"agree": 2, "disagree": 0}, "on_each_pair's_order": {"agree": 1, "disagree": 0}, "mean_difference": 0.705, "mean_absolute_difference_as_percent_of_the_mean_size": 10.8, "mean_absolute_difference_in_changes_between_members_as_percent_of_their_mean_size": 7.4}}}, {"quantity": "the energy of the change from the bare film, against free NH3 and H2O at 0 K, in eV for each (O replaced by NH)", "methods_and_checks": ["Single points, in VASP unless another code is named, on r²SCAN+rVV10 structures that the learned potential PET-MAD searched, at 0 K with static nuclei. One-shot HSE06 is HSE06's energy and levels on r²SCAN+rVV10's orbitals, without self-consistency. It hasn't been checked against measurements. A search with twice the effort, from another seed, found a lower form, by over 0.02 J/m², in 3 of 34 films with an ending or moved ions that keep their phase. The largest gain was 0.09 J/m², or 8% of their mean surface energy. The records give the forms so found, but a film with no such start may have missed as much."], "members": [{"member": "n = 1", "note": "A film that we count as having left this phase is 0.47 J/m² lower in r²SCAN+rVV10. Any faces with which it leaves its phase are passed over, so its faces needn't be those that it has at other thicknesses. The bare film that its change counts from is only metastable, 0.40 J/m² over one that has left the phase, in r²SCAN+rVV10.", "r²SCAN+rVV10": 1.19, "r²SCAN": 1.169, "PBEsol": 1.237, "LDA": 1.372, "one-shot HSE06": 1.099, "HSE06": 1.102}, {"member": "n = 2", "note": "The bare film that its change counts from is only metastable, 0.40 J/m² over one that has left the phase, in r²SCAN+rVV10.", "r²SCAN+rVV10": 0.906, "r²SCAN": 0.936, "PBEsol": 0.781, "LDA": 0.755, "one-shot HSE06": 0.823, "HSE06": 0.823}], "agreement": {"margin": 0.03, "all methods": {"on_each_member's_sign": {"agree": 2, "disagree": 0}, "on_each_pair's_order": {"agree": 1, "disagree": 0}}, "r²SCAN against r²SCAN+rVV10": {"on_each_member's_sign": {"agree": 2, "disagree": 0}, "on_each_pair's_order": {"agree": 1, "disagree": 0}, "mean_difference": 0.0045, "mean_absolute_difference_as_percent_of_the_mean_size": 2.4, "mean_absolute_difference_in_changes_between_members_as_percent_of_their_mean_size": 18.0}, "PBEsol against r²SCAN+rVV10": {"on_each_member's_sign": {"agree": 2, "disagree": 0}, "on_each_pair's_order": {"agree": 1, "disagree": 0}, "mean_difference": -0.039, "mean_absolute_difference_as_percent_of_the_mean_size": 8.2, "mean_absolute_difference_in_changes_between_members_as_percent_of_their_mean_size": 60.6}, "LDA against r²SCAN+rVV10": {"on_each_member's_sign": {"agree": 2, "disagree": 0}, "on_each_pair's_order": {"agree": 1, "disagree": 0}, "mean_difference": 0.0155, "mean_absolute_difference_as_percent_of_the_mean_size": 15.9, "mean_absolute_difference_in_changes_between_members_as_percent_of_their_mean_size": 117.3}, "one-shot HSE06 against r²SCAN+rVV10": {"on_each_member's_sign": {"agree": 2, "disagree": 0}, "on_each_pair's_order": {"agree": 1, "disagree": 0}, "mean_difference": -0.087, "mean_absolute_difference_as_percent_of_the_mean_size": 8.3, "mean_absolute_difference_in_changes_between_members_as_percent_of_their_mean_size": 2.8}, "HSE06 against r²SCAN+rVV10": {"on_each_member's_sign": {"agree": 2, "disagree": 0}, "on_each_pair's_order": {"agree": 1, "disagree": 0}, "mean_difference": -0.0855, "mean_absolute_difference_as_percent_of_the_mean_size": 8.2, "mean_absolute_difference_in_changes_between_members_as_percent_of_their_mean_size": 1.8}}}, {"quantity": "the mean surface stress, in N/m", "methods_and_checks": ["Single points, in VASP unless another code is named, on r²SCAN+rVV10 structures that the learned potential PET-MAD searched, at 0 K with static nuclei. One-shot HSE06 is HSE06's energy and levels on r²SCAN+rVV10's orbitals, without self-consistency. It hasn't been checked against measurements. A search with twice the effort, from another seed, found a lower form, by over 0.02 J/m², in 3 of 34 films with an ending or moved ions that keep their phase. The largest gain was 0.09 J/m², or 8% of their mean surface energy. The records give the forms so found, but a film with no such start may have missed as much."], "members": [{"member": "n = 1", "note": "A film that we count as having left this phase is 0.47 J/m² lower in r²SCAN+rVV10. Any faces with which it leaves its phase are passed over, so its faces needn't be those that it has at other thicknesses. The bare film that its change counts from is only metastable, 0.40 J/m² over one that has left the phase, in r²SCAN+rVV10.", "r²SCAN+rVV10": 3.31}, {"member": "n = 2", "note": "The bare film that its change counts from is only metastable, 0.40 J/m² over one that has left the phase, in r²SCAN+rVV10.", "r²SCAN+rVV10": -3.14}]}, {"quantity": "the polar shift in the film's middle, as a percentage of the crystal's", "methods_and_checks": ["Single points, in VASP unless another code is named, on r²SCAN+rVV10 structures that the learned potential PET-MAD searched, at 0 K with static nuclei. One-shot HSE06 is HSE06's energy and levels on r²SCAN+rVV10's orbitals, without self-consistency. It hasn't been checked against measurements. A search with twice the effort, from another seed, found a lower form, by over 0.02 J/m², in 3 of 34 films with an ending or moved ions that keep their phase. The largest gain was 0.09 J/m², or 8% of their mean surface energy. The records give the forms so found, but a film with no such start may have missed as much. With hydrogen on the faces, the levels depend on which of several nearly tied arrangements is lowest. In 33 of our first 94 watered films with several forms, those within 0.1 eV of each other differed by over 0.5 eV in the vacuum's step, and by up to 1.9 eV, or 30% of an ionisation energy."], "members": [{"member": "n = 1", "note": "A film that we count as having left this phase is 0.47 J/m² lower in r²SCAN+rVV10. Any faces with which it leaves its phase are passed over, so its faces needn't be those that it has at other thicknesses. The bare film that its change counts from is only metastable, 0.40 J/m² over one that has left the phase, in r²SCAN+rVV10.", "r²SCAN+rVV10": 95.0}, {"member": "n = 2", "note": "The bare film that its change counts from is only metastable, 0.40 J/m² over one that has left the phase, in r²SCAN+rVV10.", "r²SCAN+rVV10": 109.0}]}]}